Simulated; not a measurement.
{"formula": "Rb4OI2", "space_group": "I4/mmm", "property": "band gap", "method": {"name": "HSE06, without phonons or spin–orbit coupling, but for the values that name the coupling", "program": "dft", "known_error": "In our tests on 150 semiconductors to which it gave 1 to 4 eV, HSE06 missed the measured gap by 0.3 eV on average, and was up to about 1 eV too narrow in ionic ones."}, "notes": ["The change that spin–orbit coupling makes to the gap is from HSE06 made self-consistent with it."], "structure": {"cell": {"a": 5.489, "c": 18.059}, "sites": [["Rb", "4c", 0, 0.5, 0], ["Rb", "4e", 0, 0, 0.1486], ["O", "2a", 0, 0, 0], ["I", "4e", 0, 0, 0.3548]], "relaxed_in": "r²SCAN+rVV10", "starting_structure": "a calculated one from the Materials Project"}, "values": {"band_gap_eV": 2.02, "gap_type": "direct", "valence_top_at": "Γ", "conduction_bottom_at": "Γ", "least_direct_gap_eV": 2.02, "band_gap_with_spin_orbit_eV": 2.01, "least_direct_gap_with_spin_orbit_eV": 2.01}, "ground_state": {"method": "r²SCAN+rVV10", "program": "dft", "energy_above_hull_meV_per_atom": 0, "band_gap_eV": 1.2, "band_gap_with_spin_orbit_eV": 1.2, "magnetic_order": "none"}, "run_times": {"this_property": ["HSE06 single point with band energies (7 atoms, 75 k-points, bands at 2 k-points): 17 s on 16 vCPUs (Intel Xeon 6975P-C).", "HSE06 single point (7 atoms, 3×3×3 k-mesh): 5 s on 16 vCPUs (AMD EPYC).", "HSE06+SOC single point (7 atoms, 3×3×3 k-mesh): 35 s on 16 vCPUs (AMD EPYC).", "Together these used 15 vCPU-minutes."]}}